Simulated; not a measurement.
{"formula": "Ni6AuZn2", "space_group": "C2/m", "property": "Mössbauer parameters", "of": {"nucleus": "197Au"}, "method": {"name": "r²SCAN", "program": "dft", "known_error": "Those of linear gold(I) were 11 to 38% too small, and those of square-planar gold(III) up to 1.9 mm/s off, most of all where the measured one is near zero. These runs use the DFT code's usual PAW data, as the ground state did."}, "notes": ["The hyperfine field rests on the calculated magnetic order, leaves out its orbital and dipolar parts, which can be as large, and isn't given as a value. It has hardly been tested at this nucleus, and may be several times off.", "Spin–orbit coupling is left out, which can move the gradients at and beside Au. In our tests it moved some heavy elements' by next to nothing, and Bi's in Bi₂Se₃ by over half.", "The gradients are those of the magnetic state, whose order, uneven filling of the orbitals or slight distortion can give a site a gradient or an asymmetry that the structure's symmetry forbids.", "The line was fitted to shifts from −1.47 to +2.45 mm/s, so one outside that range may be further off.", "The remaining notes are on the crystal's structure and ground state.", "r²SCAN can give a metal moments that are too large, or that the real one lacks, and can choose the wrong order."], "caution": "The crystal's structure or ground state is in some doubt; see the notes after the results.", "values": {"sites": {"Au": {"isomer_shift_mm_per_s": null, "quadrupole_splitting_mm_per_s": -0.89, "Vzz_1e21_V_per_m2": -8.09, "asymmetry": 0.49, "Vzz_axis": "at 43° to its shortest bond (to Ni)", "contact_hyperfine_field_T": null}}}, "structure": {"cell": {"a": 7.988, "b": 3.627, "c": 7.69, "beta": 107.66}, "sites": [["Ni", "4i", 0.0057, 0, 0.3466], ["Ni", "4i", 0.3389, 0, 0.1283], ["Ni", "4i", 0.3396, 0, 0.4493], ["Au", "2a", 0, 0, 0], ["Zn", "4i", 0.3219, 0, 0.765]], "relaxed_in": "r²SCAN", "starting_structure": "a calculated one from the Alexandria database"}, "ground_state": {"method": "r²SCAN", "program": "dft", "energy_above_hull_meV_per_atom": 57, "magnetic_order": "ferromagnetic", "kind_of_order_is_decided_in_this_method": false}, "notes_on_the_results": {"notes": ["The parameters are for atoms at rest. Velocities are for the γ ray of 77.3 keV. The splitting has the sign of eQVzz, for the ground level's tabulated quadrupole moment Q of +547 mb (Stone, IAEA, INDC(NDS)-0833, 2021).", "At Au the isomer shift comes out as +3.33 mm/s.", "At Au the calculation gives a contact hyperfine field of −21.4 T, counted as positive along the crystal's net spin moment.", "By Löwdin's projections in the DFT code, Au's d orbitals hold 9.70 electrons, and dxy + dx²−y² − (dxz + dyz)/2 − dz² is +0.01, with z along the axis of Vzz. These counts move charge from anions to cations, so they compare only between sites with like neighbours, and to about 0.03 electron. A positive imbalance makes Vzz more positive, but uneven p orbitals, which aren't counted, often outweigh it.", "The isomer shift is against a source in Pt, from the density at the nucleus by a straight line that is fitted to the measured shifts of 12 sites. It misses those by nearly a fifth of their range, so the shift isn't given as a value.", "The remaining notes are on the crystal's structure and ground state.", "The magnetic order is undecided, since the lowest states are too close to rank with confidence."]}, "run_times": {"this_property": ["r²SCAN single point with electric field gradients (9 atoms, 4,356 k-points, spin-polarised): 4.8 min on 16 vCPUs (Intel Xeon).", "r²SCAN single point with electric field gradients on a coarser k-mesh as a check (9 atoms, 1,944 k-points, spin-polarised): 64 s on 16 vCPUs (Intel Xeon).", "r²SCAN single point (9 atoms, 1,080 k-points, spin-polarised): 58 s on 16 vCPUs (AMD EPYC).", "Together these used 1.8 vCPU-hours."]}}